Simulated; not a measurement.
{"formula": "MgPt2", "space_group": "Cmcm", "property": "optical response and colour of a metal", "method": {"name": "r²SCAN", "program": "dft", "known_error": "In our tests on 21 metals, its reflectance near 633 nm missed the measured one by 4 percentage points in the median, but by 19 to 28 in copper, TiN and AuAl₂, and in an earlier test by 38 in VN."}, "notes": ["The spectrum is that of independent particles, without local fields or spin–orbit coupling. The free electrons' damping isn't calculated, but taken as 0.1 eV. The transitions between bands are smeared by 0.1 eV, and their lifetimes, which would smooth peaks and dips, are left out.", "A reflectance is a flat surface's at normal incidence, and the colour is that of its mirror reflection in daylight. They and ε are means over polarisations. The film is free-standing and has that mean ε, and the sunlight is AM1.5G. The sphere is far smaller than the wavelength, and a value for a range is a mean over photon energy.", "The lowest plasmon is taken as the first energy at which ε₁ rises through zero with an ε₂ under 2, or under 5 if that zero is sharp. The strongest peak of energy loss can lie far higher. Over 8 eV ε₁ often grazes zero, so the plasmon can be many eV wide, and another zero could have counted. Its energy hasn't been tested against measurement."], "structure": {"cell": {"a": 3.903, "b": 12.015, "c": 3.951}, "sites": [["Mg", "4c", 0, 0.0893, 0.25], ["Pt", "4c", 0, 0.4185, 0.25], ["Pt", "4c", 0, 0.7437, 0.25]], "relaxed_in": "r²SCAN", "starting_structure": "a calculated one from the Alexandria database"}, "values": {"unscreened_plasma_energy_of_free_electrons_eV": 4.53, "least_unscreened_plasma_energy_over_polarisations_eV": 3.84, "polarisation_of_plasmon_and_onset": "along c", "lowest_plasmon_eV": 20.5, "interband_onset_eV": null, "reflectance_percent": {"450 nm": 60, "550 nm": 61, "633 nm": 62, "650 nm": 62}, "permittivity_at_633_nm": {"ε1": -5.5, "ε2": 26}, "interband_ε2": {"0.5 eV": 87, "0.75 eV": 45, "1 eV": 38, "1.25 eV": 32, "1.5 eV": 30, "2 eV": 25, "3 eV": 13, "5 eV": 5.6}, "plasmonic_quality_−ε1/ε2_at_633_nm": 0.21, "colour_CIELAB": {"L*": 82, "a*": 0, "b*": 1, "C*": 1}, "sunlight_absorbed_by_an_opaque_piece_percent": 37, "daylight_through_a_10_nm_film_percent": 19, "width_of_hyperbolic_range_eV": 0.0, "absorption_of_a_small_sphere_in_water_um2_per_um3": {"400 to 700 nm": 14, "700 to 1350 nm": 4.4}, "mean_interband_ε2_from_800_to_2500_nm": 41}, "ground_state": {"method": "r²SCAN", "program": "dft", "energy_above_hull_meV_per_atom": 52, "magnetic_order": "none"}, "notes_on_the_results": {"notes": ["The free electrons' plasma energy is 4.53 eV (4.7 along a, 3.8 along b and 4.9 along c). The plasmon is given for light polarised along c, where the crystal conducts best. That polarisation's ε₁ first rises through zero at 6.15 eV, but with an ε₂ of 5.5 that is too damped to count as a plasmon. The lowest zero that is sharp, or has little loss, is the plasmon at 20.50 eV.", "For light polarised along c, the ε₂ of the transitions between bands is already over 1 at 0.3 eV, the lowest energy that is looked at, so no onset is given. A clear window, in which it stays under 1 just above the plasmon, is looked for only where the plasmon lies under 5 eV.", "At 633 nm, depending on the polarisation, it reflects 58% along a, 64% along b and 63% along c, a contrast of 6 points.", "The absorption of a small sphere of it in water has no strong, clear peak between 0.5 and 5 eV, but rises to 82 μm² per μm³ by 5 eV. The sphere's plasmon needs ε₁ near −3.5 and a small ε₂.", "From 5.55 eV to 6.27 eV, ε₁ is negative for one polarisation and positive for another, and that is the widest of several such stretches. But to count as hyperbolic it has to be larger in size than ε₂ in both, and no such range is 0.05 eV wide. Within that stretch it comes nearest at 6.00 eV, where ε is −1.2 + 5.0i along a, 0.44 + 5.2i along b and −0.16 + 5.3i along c.", "The remaining notes are on the crystal's structure and ground state.", "Another structure of this formula, one from Alexandria in space group I4_1/amd, lies 52 meV per atom below the crystal."]}, "run_times": {"this_property": ["r²SCAN single point with independent-particle optics (6 atoms, 648 k-points, 324-point k-mesh for the optics, 97 bands, k·p interpolation between the k-points): 94 s on 4 vCPUs (Intel Xeon)."]}}